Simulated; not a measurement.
{"material": "Ca3Al2Ge2", "space_group": "Immm (71)", "method": "Plane-wave PAW DFT in our DFT code, on a perfect, fully ordered crystal, which may really be disordered, or stable only at another pressure or temperature. The main method, r²SCAN, relaxed it at 0 K within its space group, and searched its primitive cell for a lower electronic or magnetic state. Its Fermi surface is in r²SCAN, PBEsol, LAK (the meta-GGA of Lebeda, Aschebrock and Kümmel), HSE06 and r²SCAN with spin–orbit coupling, all from that structure and any moments, with no further search. Spin–orbit coupling is left out unless it's named. The interpolated bands were cut into sheets at a row of energies, for a thermal mean at 295 K, and Chambers's formula was summed over the electrons' semiclassical orbits on them, without magnetic breakdown. Except in any section on phonons, the scattering isn't calculated. Every state is assumed to have either the same mean free path λ or the same relaxation time, whose size then cancels from the weak-field Hall coefficient. The Hall tensors for assumed scattering in r²SCAN, PBEsol, LAK, HSE06 and r²SCAN with spin–orbit coupling, at 295 and 0 K, and any bands' parts of them, come instead from further runs, in which our own code summed the weak-field limit of Chambers's formula over the sheets' triangles, with no orbits. Those sheets were cut at the usual accuracy.", "definitions": "The Hall tensor R is that of E = (R B) × J, and is negative for electrons. Its mean is a third of its trace. The Hall density is 1/|eR|, from that mean, and counts the carriers only for a single round pocket. ρλ is the resistivity times an equal path, and its mean is that of the mean conductivity. The Hall mobility is the size of the mean R over the mean resistivity, so in an anisotropic metal it mixes directions. It's left out where the anisotropy is extreme, or puts it above the mobility for every choice of axes. The ballistic conductance is per area of the named plane. x lies along a, y in the plane of a and b, and z at right angles to both.", "tests": "Our tests, as shares of a Hall tensor's largest component (or of 0.5e-10 m³/C, if that is more), for assumed scattering: in the main method, finer meshes and sheets moved about 4,000 metals' tensors at 0 K by a median 0.3%, about one in 100 by over 10%, and the worst by 56%. Our own sum over the triangles stands in for the orbits where the usual sheets failed, where ρλ differs over tenfold between directions, or where the tensors at 0 and 295 K lie very far apart. In PBEsol, VASP with BoltzTraP2 repeated 131 cells of up to 8 atoms within a median 2.5% for equal paths and 5% for equal times, though a tenth were over about 20% off, and the worst 73%. The finer settings moved the mean transverse magnetoresistance at 100 T nm by a median 0.3% of itself and up to 20%, where it's over 0.001%. HSE06's k-mesh is twice as coarse as the others', and neither it nor the phonons' meshes were tested.", "lab_check": "Our Hall coefficients missed their lab check, which was fixed beforehand for equal paths. In 15 nonmagnetic compounds at room temperature, two of them silicides and none an aluminide, the main method's differed from the measured ones by a median 59%, with one sign wrong, and 5 of 14 elements' signs were wrong too. For equal times the compounds' differed by 57%, with no sign wrong. With the phonons' own scattering they differed by 39%, with no sign wrong, in the 14 that gave a value. Most of the measurements are of films or were read off figures, and three doubtful ones were left out. Other studies of three of our worst misses, which we looked for only afterwards, differ from those used by up to tenfold and lie nearer to ours, so these figures may overstate our errors up to twofold.", "series": ["Crystals in Immm with 2 Al, 2 Ge and 1+2 X in the primitive cell: Hall coefficients"], "doubts": ["Some of these results are doubtful; see the notes after them."], "with_the_phonons'_scattering": "Its phonons weren't calculated, so its stability is unchecked too.", "Hall_coefficient_at_295_K_for_assumed_scattering_1e-10_m3_C": {"r²SCAN": {"equal_mean_free_paths": {"field along a": 2.39, "field along b": 0.485, "field along c": 4.39, "mean": 2.42}, "equal_relaxation_times": {"field along a": 3.13, "field along b": -0.856, "field along c": 4.68, "mean": 2.32}}, "PBEsol": {"equal_mean_free_paths": {"field along a": 2.16, "field along b": 0.142, "field along c": 4.41, "mean": 2.24}, "equal_relaxation_times": {"field along a": 2.68, "field along b": -1.62, "field along c": 4.71, "mean": 1.92}}, "LAK": {"equal_mean_free_paths": {"field along a": 2.98, "field along b": -0.052, "field along c": 4.12, "mean": 2.35}, "equal_relaxation_times": {"field along a": 3.62, "field along b": -0.141, "field along c": 4.67, "mean": 2.71}}, "HSE06": {"equal_mean_free_paths": {"field along a": 2.08, "field along b": 0.31, "field along c": 4.3, "mean": 2.23}, "equal_relaxation_times": {"field along a": 2.08, "field along b": -0.851, "field along c": 4.38, "mean": 1.87}}, "r²SCAN with spin–orbit coupling": {"equal_mean_free_paths": {"field along a": 2.37, "field along b": 0.494, "field along c": 4.4, "mean": 2.42}, "equal_relaxation_times": {"field along a": 3.11, "field along b": -0.909, "field along c": 4.67, "mean": 2.29}}}, "its_mean_for_equal_paths": {"sign": "All 5 methods with a value have it positive, though they share that assumption.", "range_across_methods_1e-10_m3_C": 0.19, "as_percent_of_their_mean_size": 8.1}, "from_that_mean": {"r²SCAN": {"sign": "as of holes", "Hall_density_1e22_per_cm3": 2.58, "Hall_density_per_atom": 0.639, "Hall_mobility_for_each_nm_of_path_cm2_V_s": 0.636}, "PBEsol": {"sign": "as of holes", "Hall_density_1e22_per_cm3": 2.79, "Hall_density_per_atom": 0.692, "Hall_mobility_for_each_nm_of_path_cm2_V_s": 0.594}, "LAK": {"sign": "as of holes", "Hall_density_1e22_per_cm3": 2.65, "Hall_density_per_atom": 0.658, "Hall_mobility_for_each_nm_of_path_cm2_V_s": 0.618}, "HSE06": {"sign": "as of holes", "Hall_density_1e22_per_cm3": 2.8, "Hall_density_per_atom": 0.694, "Hall_mobility_for_each_nm_of_path_cm2_V_s": 0.589}, "r²SCAN with spin–orbit coupling": {"sign": "as of holes", "Hall_density_1e22_per_cm3": 2.58, "Hall_density_per_atom": 0.64, "Hall_mobility_for_each_nm_of_path_cm2_V_s": 0.635}}, "by_band_in_r²SCAN_for_equal_paths": {"about": "The bands near the Fermi level, upwards in energy, but for those with next to no part. Two that a screw axis sticks together on a face of the zone count as one.", "bands": [{"percent_of_the_conductivity": 47.9, "part_of_the_mean_Hall_coefficient_1e-10_m3_C": 2.38}, {"percent_of_the_conductivity": 52.1, "part_of_the_mean_Hall_coefficient_1e-10_m3_C": 0.047}]}, "magnetoresistance": {"about": "The rise of the resistivity in a field, in % and to no finer than 0.001, for equal paths. It depends only on the field times the path. A mean is over fields and currents along x, y and z. These values have no lab check.", "transverse_mean": {"r²SCAN": {"100 T nm": 0.63, "1000 T nm": 28.0}, "PBEsol": {"100 T nm": 0.88, "1000 T nm": 32.0}, "LAK": {"100 T nm": 0.51, "1000 T nm": 27.0}, "HSE06": {"100 T nm": 0.6, "1000 T nm": 28.0}, "r²SCAN with spin–orbit coupling": {"100 T nm": 0.6, "1000 T nm": 28.0}}, "longitudinal_mean": {"r²SCAN": {"100 T nm": 0.4, "1000 T nm": 12.0}, "PBEsol": {"100 T nm": 0.57, "1000 T nm": 17.0}, "LAK": {"100 T nm": 0.27, "1000 T nm": 10.0}, "HSE06": {"100 T nm": 0.36, "1000 T nm": 12.0}, "r²SCAN with spin–orbit coupling": {"100 T nm": 0.38, "1000 T nm": 12.0}}, "in_r²SCAN_at_100_T_nm": {"field along x": {"current along x": 0.006, "current along y": 0.03, "current along z": 0.79}, "field along y": {"current along x": 0.014, "current along y": 0.1, "current along z": 2.5}, "field along z": {"current along x": 0.066, "current along y": 0.45, "current along z": 1.1}}}, "Fermi_surface": {"r²SCAN": {"rho_lambda_1e-16_ohm_m2": {"along a": 23.2, "along b": 31.1, "along c": 295.0, "mean": 38.1}, "mean_speed_1e5_m_s": 5.33, "ballistic_conductance_1e15_S_m2": {"(001)": 0.0612, "(100)": 0.261, "(010)": 0.215, "(110)": 0.253, "(101)": 0.255, "(011)": 0.211, "(111)": 0.25}}, "PBEsol": {"rho_lambda_1e-16_ohm_m2": {"along a": 22.8, "along b": 31.2, "along c": 258.0, "mean": 37.6}, "mean_speed_1e5_m_s": 5.07, "ballistic_conductance_1e15_S_m2": {"(001)": 0.0662, "(100)": 0.265, "(010)": 0.214, "(110)": 0.257, "(101)": 0.259, "(011)": 0.211, "(111)": 0.254}}, "LAK": {"rho_lambda_1e-16_ohm_m2": {"along a": 23.6, "along b": 30.2, "along c": 293.0, "mean": 38.1}, "mean_speed_1e5_m_s": 5.3, "ballistic_conductance_1e15_S_m2": {"(001)": 0.0607, "(100)": 0.259, "(010)": 0.221, "(110)": 0.251, "(101)": 0.253, "(011)": 0.217, "(111)": 0.248}}, "HSE06": {"rho_lambda_1e-16_ohm_m2": {"along a": 23.7, "along b": 30.1, "along c": 266.0, "mean": 37.9}, "mean_speed_1e5_m_s": 6.08, "ballistic_conductance_1e15_S_m2": {"(001)": 0.0628, "(100)": 0.259, "(010)": 0.221, "(110)": 0.252, "(101)": 0.253, "(011)": 0.217, "(111)": 0.249}}, "r²SCAN with spin–orbit coupling": {"rho_lambda_1e-16_ohm_m2": {"along a": 23.2, "along b": 31.1, "along c": 296.0, "mean": 38.1}, "mean_speed_1e5_m_s": 5.33, "ballistic_conductance_1e15_S_m2": {"(001)": 0.0611, "(100)": 0.261, "(010)": 0.215, "(110)": 0.253, "(101)": 0.255, "(011)": 0.211, "(111)": 0.25}}}, "at_0_K": {"Hall_coefficient_1e-10_m3_C": {"r²SCAN": {"equal_mean_free_paths": {"field along a": 2.4, "field along b": 0.641, "field along c": 4.46, "mean": 2.5}, "equal_relaxation_times": {"field along a": 3.11, "field along b": -0.836, "field along c": 4.67, "mean": 2.31}}}, "largest_change_of_a_component_with_finer_meshes_and_sheets_in_r²SCAN": {"equal_mean_free_paths": {"1e-10_m3_C": 0.014, "percent_of_the_largest_component": 0.3}, "equal_relaxation_times": {"1e-10_m3_C": 0.027, "percent_of_the_largest_component": 0.6}}}, "copper_calculated_likewise": {"Hall_coefficient_at_295_K_1e-10_m3_C": {"with_the_phonons'_scattering": {"r²SCAN": -0.399, "PBEsol": -0.389, "RPBE": -0.477}, "equal_mean_free_paths": {"r²SCAN": -0.357, "PBEsol": -0.358, "LAK": -0.35, "HSE06": -0.375}, "equal_relaxation_times": {"r²SCAN": -0.452, "PBEsol": -0.453, "LAK": -0.444, "HSE06": -0.472}}, "transverse_magnetoresistance_at_100_T_nm_percent": {"r²SCAN": 0.027, "PBEsol": 0.027, "LAK": 0.027, "HSE06": 0.028}}, "structure_in_r²SCAN": {"conventional_cell": {"lengths_A": [4.107, 4.568, 18.5114], "angles_deg": [90.0, 90.0, 90.0]}, "primitive_vectors_A": [[-2.0535, 2.284, 9.2557], [2.0535, -2.284, 9.2557], [2.0535, 2.284, -9.2557]], "fractional_sites": [["Ca", 0.0, 0.0, 0.0], ["Ca", 0.1858, 0.6858, 0.5], ["Ca", 0.8142, 0.3142, 0.5], ["Al", 0.4319, 0.4319, 0.0], ["Al", 0.5681, 0.5681, 0.0], ["Ge", 0.3545, 0.8545, 0.5], ["Ge", 0.6455, 0.1455, 0.5]]}, "notes_on_the_results": {"doubts": ["For a field along at least one axis, the Hall coefficient's sign depends on the scattering.", "In r²SCAN its ρλ differs 13-fold between directions, so a polycrystal's Hall coefficient can lie far from this mean."]}, "run_times": ["r²SCAN relaxation of the crystal, with a search for lower electronic states, in our DFT code (7 atoms): 651 s on 32 vCPUs (AMD EPYC).", "r²SCAN Fermi sheets at 295 K, with their orbits in a magnetic field, in our DFT code (7 atoms): 65 s on 16 vCPUs (AMD EPYC).", "r²SCAN Fermi sheets at 0 K, with their orbits in a magnetic field, in our DFT code, 2 runs (7 atoms): 54 to 265 s each on 16 vCPUs (AMD EPYC 9755, Intel Xeon).", "PBEsol Fermi sheets at 295 K, with their orbits in a magnetic field, in our DFT code (7 atoms): 58 s on 16 vCPUs (AMD EPYC).", "LAK Fermi sheets at 295 K, with their orbits in a magnetic field, in our DFT code (7 atoms): 513 s on 16 vCPUs (Intel Xeon).", "HSE06 Fermi sheets at 295 K, with their orbits in a magnetic field, in our DFT code (7 atoms): 173 s on 16 vCPUs (Intel Xeon).", "r²SCAN with spin–orbit coupling Fermi sheets at 295 K, with their orbits in a magnetic field, in our DFT code (7 atoms): 182 s on 16 vCPUs (Intel Xeon).", "r²SCAN Fermi sheets at 295 K, for the sum over their triangles, in our DFT code (7 atoms): 307 s on 16 vCPUs (Intel Xeon).", "PBEsol Fermi sheets at 295 K, for the sum over their triangles, in our DFT code (7 atoms): 83 s on 16 vCPUs (AMD EPYC).", "LAK Fermi sheets at 295 K, for the sum over their triangles, in our DFT code (7 atoms): 134 s on 16 vCPUs (AMD EPYC).", "HSE06 Fermi sheets at 295 K, for the sum over their triangles, in our DFT code (7 atoms): 430 s on 16 vCPUs (Intel Xeon).", "r²SCAN with spin–orbit coupling Fermi sheets at 295 K, for the sum over their triangles, in our DFT code (7 atoms): 413 s on 16 vCPUs (AMD EPYC).", "r²SCAN Fermi sheets at 0 K, for the sum over their triangles, in our DFT code (7 atoms): 150 s on 16 vCPUs (Intel Xeon)."]}